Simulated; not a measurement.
{"formula": "VMn3Ir4", "space_group": "Pmmm", "property": "magnetocrystalline anisotropy and orbital moments", "method": {"name": "r²SCAN with spin–orbit coupling, in the projected form, by second variation, summed by tetrahedra", "program": "dft", "known_error": "On 20 ferromagnetic metals in our tests, given their measured structures and orders, it had the measured easy direction for 16 and the anisotropy constant within a factor of two for 10, but another order can reverse its sign. r²SCAN has no unique form for spins that can tilt. On 60 random magnets with small cells, in the DFT code but with smearing, older PAW data and coarser k-meshes, the spin–orbit part in its multicollinear form, which we trust less, differed from the projected form's by a median of 21%, and had the other sign for 6. In the projected form, second variation came within 10% of self-consistent runs for 56 of the 58 of those that had both."}, "notes": ["With so heavy an element, second variation can be a third off a self-consistent result.", "The anisotropy is for 0 K, and includes the dipolar energy. We haven't tested the orbital moments against measurements.", "The remaining notes are on the crystal's structure and ground state.", "r²SCAN can give a metal moments that are too large, or that the real one lacks, and can choose the wrong order.", "r²SCAN's large moments on Mn made several metals' volumes over 5% too large in our tests."], "structure": {"cell": {"a": 3.548, "b": 3.925, "c": 7.852}, "sites": [["V", "1a", 0, 0, 0], ["Mn", "1c", 0, 0, 0.5], ["Mn", "2r", 0, 0.5, 0.2549], ["Ir", "1f", 0.5, 0.5, 0], ["Ir", "1h", 0.5, 0.5, 0.5], ["Ir", "2s", 0.5, 0, 0.2452]], "relaxed_in": "r²SCAN", "starting_structure": "a calculated one from the Alexandria database"}, "values": {"anisotropy_constant_MJ_per_m3": 13.3, "anisotropy_energy_meV_per_magnetic_atom": 3.0, "easy_axis": "c", "hard_axis": "b", "direction_is_clear_of_the_k_point_error": true, "orbital_moments_μB": {"spins along c": {"Mn1": 0.055, "Mn2": 0.061, "Ir2": -0.011, "Ir3": 0.041}, "spins along a": {"Mn1": 0.042, "Mn2": 0.046, "Ir2": 0.002, "Ir3": 0.001}}}, "ground_state": {"method": "r²SCAN", "program": "dft", "energy_above_hull_meV_per_atom": 12, "magnetic_order": "antiferromagnetic"}, "notes_on_the_results": {"notes": ["In the calculated order, spins are opposed in all of the Mn1–Mn2 pairs at 2.75 Å and in none of the Mn1–Mn1 pairs at 3.55 Å. An element's sites are numbered as they come in the structure. The real crystal's pattern can be another.", "Spin–orbit coupling is added to the collinear state by second variation. In r²SCAN the spin moments within atomic spheres are Mn1 ±3.60, Mn2 ±3.44, Ir2 ±0.03 μB.", "The easiest direction is c. Spins along a cost 3.03 meV per magnetic atom more, and along b, the hardest, 3.71. The barrier between the first two is K = 13.32 MJ/m³, to within about 0.27 from the k-points and how they are summed.", "In meV per magnetic atom, the energy along a less that along c is made of +3.17 from spin–orbit coupling in second variation with smearing, −0.05 from removing the smearing and −0.08 from the dipolar fields between the atoms (without a sample's shape). Half the change in each element's spin–orbit energy is V −0.01, Mn −0.02, Ir +3.13. That splits what two elements cause together equally between them, and would add up to the first part if second order were exact.", "Orbital moments are means over a site's atoms, projected on orthogonalised (Löwdin) atomic orbitals, in second variation, and positive where parallel to the atom's spin.", "The dipolar part is summed over the spin density of the run without spin–orbit coupling. It leaves out each atom's field on itself, taking an atom to be all the points that lie nearest to it.", "In its projected form, r²SCAN sees the spin density only along the direction that is being tested, so a tilt of the spins away from that direction has no exchange field.", "The finest k-mesh has 1,760 points. The directions' energies are summed on it by tetrahedra, which have no smearing but converge more slowly with the k-mesh. The density, the spin and orbital moments and the elements' shares have a Gaussian smearing of 0.1 eV. The PAW data and the cutoff, of 627 eV, are the defaults of the DFT code."]}, "run_times": {"this_property": ["r²SCAN single point (16 atoms, 220 k-points, spin-polarised): 88 s on 8 vCPUs (Intel Xeon).", "NumPy and SciPy, dipolar sum over the spin density: 14 s on 8 vCPUs (Intel Xeon).", "r²SCAN single point with force-theorem magnetic anisotropy, continued from the converged state (16 atoms, 220 k-points, 1,760-point k-mesh for the non-self-consistent bands, spin-polarised): 18 min on 8 vCPUs (Intel Xeon).", "Together these used 2.6 vCPU-hours."]}}